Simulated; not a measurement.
{"formula": "InO", "space_group": "I4/mmm", "property": "point defect", "of": {"defect": "O vacancy"}, "method": {"name": "r²SCAN supercell at one k-point, searched from several starting structures in PBEsol, corrected for its size, and set against HSE06's band edges", "program": "VASP 6.6.1, with our DFT code for the band edges and the permittivity, and pydefect 0.10.1 for the correction", "known_error": "Seven anion vacancies' levels were 0.6 eV from measured ones on average; formation energies were 0.5 eV off for Schottky and Frenkel pairs, nearly all in halides, and a like calculation of neutral oxygen vacancies was 0.8 eV off."}, "notes": ["Charges from +2 to −2 were calculated, in a supercell of 48 atoms whose images lie 9.6 Å apart. There, at one mean-value k-point, away from Γ, VASP relaxed 14 defect structures with PBEsol, and then, with r²SCAN, the best at each charge that the defect held. A relaxation stops, often at its first step in the second functional, once it is predicted to gain under 4 meV more in the first or 8 meV in the second, and that gain is counted. One that runs out of steps may have up to 50 meV left. The size correction (after Kumagai and Oba) uses a static permittivity of 9.4 to 11.8 by axis.", "The remaining notes are on the crystal's structure and ground state.", "The gap of an oxide of Zn, Cd, In or tetravalent Sn in r²SCAN is often half the real one."], "structure": {"cell": {"a": 3.914, "c": 9.507}, "sites": [["In", "4e", 0, 0, 0.1458], ["O", "4d", 0, 0.5, 0.25]], "relaxed_in": "r²SCAN", "starting_structure": "a calculated one from the Alexandria database"}, "values": {"host_band_gap_eV": 1.64, "stable_charges": [2, 0], "further_charges_may_be_stable": true, "transition_levels": [{"charges": "+2/0", "above_valence_band_eV": 1.36, "below_conduction_band_eV": 0.27}], "formation_energy_with_fermi_level_at_valence_band_top_eV": {"+2": -1.41, "+1": -0.04, "0": 1.31}, "formation_energy_with_fermi_level_in_mid_gap_eV": 0.22, "growth_for_these_energies": {"favours_the_defect": "most", "chemical_potentials_from_elements_at_0_K_eV": {"O": -3.09}, "in_equilibrium_with": ["elemental In"]}, "opposite_growth": {"chemical_potentials_from_elements_at_0_K_eV": {"O": -3.06}, "in_equilibrium_with": ["solid In₂O₃ from the Materials Project"], "adds_to_formation_energy_eV": 0.03}, "capture_of_a_carrier": {"charge_before": 0, "captures": "hole", "zero_phonon_line_eV": 1.35, "relaxation_energy_eV": 0.56, "mean_phonon_energy_meV": 30, "huang_rhys_factor": 18.3, "classical_barrier_to_nonradiative_capture_eV": 0.28, "emission_peak_if_radiative_eV": 0.79, "emission_width_at_300_K_eV": 0.42}}, "ground_state": {"method": "r²SCAN", "program": "our DFT code", "energy_above_hull_meV_per_atom": 0, "magnetic_order": "none"}, "notes_on_the_results": {"notes": ["Aligned by the mean electrostatic potential, HSE06's valence-band top lies 0.35 eV below r²SCAN's, and its conduction-band bottom 0.20 eV above r²SCAN's, whose gap is 1.08 eV with the supercell's settings. Unless it is said below, a deep level stays put while those edges move, so its depth changes by that edge's shift.", "The level (+2/0) takes more than one electron at once, but there the charge +1 lies 0.01 eV higher, so near that a negative U isn't shown.", "At a charge of 0, its 4 nearest In (at first 2.19 Å away) move about 0.05 Å inwards. At a charge of +2, its 4 nearest In (at first 2.19 Å away) move about 0.2 Å outwards.", "At a charge of 0 the defect can capture a hole from the valence-band top, which frees 1.35 eV. The atoms then move, by 3.5 amu^½ Å in mass-weighted distance, and give 0.56 eV to phonons, so the emission peaks at 0.79 eV. Of that relaxation, 0.18 eV is the correction for the cell's size, mostly for the ions' polarisation beyond it. The motion and its forces are only those within the cell. By the forces that set off that motion, the phonons' mean energy is 30 meV, and so the Huang–Rhys factor is 18. That makes the band 0.31 eV wide at half its height in the cold, and 0.42 eV at 300 K. The two states' parabolas cross 0.28 eV up, which is the classical barrier to capture without light. Any error in HSE06's gap passes into these energies. This capture is at the level (+1/0), 1.35 eV above the valence-band top and 0.28 eV below the conduction-band bottom. That isn't among the levels above, since the state at a charge of +1 misses being stable by 0.01 eV where it comes nearest. In that state, with one unpaired electron, its 4 nearest In (at first 2.19 Å away) move about 0.1 Å outwards. Stiff modes rule the phonons' mean energy, so the Huang–Rhys factor is a lower bound. In our tests in GaN, this method's emission peaks were 0.15 to 0.9 eV too low.", "O₂ is taken as no richer than at 1000 K and 1 bar, and all else is at 0 K. With the Fermi level less than 0.71 eV above the valence-band top its energy is below zero, so it would form until it had pushed the Fermi level back."]}, "run_times": {"this_property": ["Our DFT code, r²SCAN single point (4 atoms, 128 k-points): 2 s on 4 vCPUs (AMD EPYC 9R45).", "Our DFT code, HSE06 single point with band energies (4 atoms, 243 k-points, bands at 1 k-point): 8 s on 16 vCPUs (AMD EPYC 9R45).", "Our DFT code, r²SCAN single point with band energies (4 atoms, 243 k-points, bands at 4 k-points): 3 s on 4 vCPUs (Intel Xeon 6975P-C).", "Our DFT code, r²SCAN DFPT Γ-point phonons, permittivity and Born charges with their ground state (4 atoms, 288 k-points, further k-points of its own for the field's response): 31 s on 4 vCPUs (Intel Xeon 6975P-C).", "pydefect, finite-size charge corrections, 15 runs: 2 to 3 s each on 4 vCPUs, summing to 38 s.", "Its runs, timed or not, include those on the perfect crystal, and any on an element, but not those behind its hull of competing phases."]}}